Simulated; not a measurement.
{"formula": "HfRu2IrB", "space_group": "P4/mmm", "property": "Mössbauer parameters", "of": {"nucleus": "99Ru"}, "method": {"name": "r²SCAN", "program": "dft", "known_error": "In our tests its isomer shifts missed 11 measured ones by 0.06 mm/s on average, of a range of 1.9."}, "notes": ["The parameters are for atoms at rest. Velocities are for the γ ray of 89.4 keV. The coupling is eQVzz, for the excited level's tabulated quadrupole moment Q of +231 mb (Stone, IAEA, INDC(NDS)-0833, 2021).", "The isomer shift is against Ru metal, from the density at the nucleus by a straight line that is fitted to the measured shifts of 11 sites. Four of those are complex ions, which we calculated in salts of our own choice. We haven't compared this nucleus's calculated couplings with measured ones.", "Spin–orbit coupling is left out, which can move the gradients at and beside Hf and Ir. In our tests it moved some heavy elements' by next to nothing, and Bi's in Bi₂Se₃ by over half.", "Where the asymmetry is near 1, the signs and Vzz's axis say little."], "values": {"sites": {"Ru": {"isomer_shift_mm_per_s": -0.29, "quadrupole_coupling_mm_per_s": 0.34, "Vzz_1e21_V_per_m2": 4.35, "asymmetry": 0.82, "Vzz_axis": "along c"}}}, "structure": {"cell": {"a": 4.11, "c": 4.07}, "sites": [["Hf", "1a", 0, 0, 0], ["Ru", "2e", 0, 0.5, 0.5], ["Ir", "1c", 0.5, 0.5, 0], ["B", "1d", 0.5, 0.5, 0.5]], "relaxed_in": "r²SCAN", "starting_structure": "a calculated one from the Alexandria database"}, "ground_state": {"method": "r²SCAN", "program": "dft", "energy_above_hull_meV_per_atom": 4, "magnetic_order": "none"}, "notes_on_the_results": {"notes": ["By Löwdin's projections, Ru's d orbitals hold 7.32 electrons, and dxy + dx²−y² − (dxz + dyz)/2 − dz² is −0.11, with z along the axis of Vzz. These counts move charge from anions to cations, so they compare only between sites with like neighbours, and to about 0.03 electron. A positive imbalance makes Vzz more positive, but uneven p orbitals, which aren't counted, often outweigh it."]}, "run_times": {"this_property": ["r²SCAN single point with electric field gradients, 2 runs (5 atoms): 16 s (2,662 k-points) and 32 s (5,488 k-points) on 4 vCPUs (AMD EPYC).", "r²SCAN single point (5 atoms, 1,296 k-points): 13 s on 4 vCPUs (AMD EPYC).", "Together these used 4.1 vCPU-minutes."]}}